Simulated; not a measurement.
{"formula": "Sc4Sb2AsSe", "space_group": "P2/m", "property": "optical response and colour of a metal", "method": {"name": "r²SCAN", "program": "dft", "known_error": "In our tests on 21 metals, its reflectance near 633 nm missed the measured one by 4 percentage points in the median, but by 19 to 28 in copper, TiN and AuAl₂, and in an earlier test by 38 in VN."}, "notes": ["The spectrum is that of independent particles, without local fields or spin–orbit coupling. The free electrons' damping isn't calculated, but taken as 0.1 eV. The transitions between bands are smeared by 0.1 eV, and their lifetimes, which would smooth peaks and dips, are left out.", "A reflectance is a flat surface's at normal incidence, and the colour is that of its mirror reflection in daylight. They and ε are means over polarisations. The film is free-standing and has that mean ε, and the sunlight is AM1.5G. The sphere is far smaller than the wavelength, and a value for a range is a mean over photon energy.", "The lowest plasmon is taken as the first energy at which ε₁ rises through zero with an ε₂ under 2, or under 5 if that zero is sharp. The strongest peak of energy loss can lie far higher. Over 8 eV ε₁ often grazes zero, so the plasmon can be many eV wide, and another zero could have counted. Its energy hasn't been tested against measurement."], "values": {"unscreened_plasma_energy_of_free_electrons_eV": 3.54, "least_unscreened_plasma_energy_over_polarisations_eV": 3.41, "polarisation_of_plasmon_and_onset": "none, as they are those of the mean ε", "lowest_plasmon_eV": 16.62, "interband_onset_eV": null, "reflectance_percent": {"450 nm": 41, "550 nm": 38, "633 nm": 37, "650 nm": 38}, "permittivity_at_633_nm": {"ε1": 6.7, "ε2": 11}, "interband_ε2": {"0.5 eV": 4.2, "0.75 eV": 6.6, "1 eV": 9.0, "1.25 eV": 10, "1.5 eV": 11, "2 eV": 10, "3 eV": 12, "5 eV": 7.9}, "colour_CIELAB": {"L*": 68, "a*": 0, "b*": -4, "C*": 4}, "sunlight_absorbed_by_an_opaque_piece_percent": 59, "daylight_through_a_10_nm_film_percent": 37, "width_of_hyperbolic_range_eV": 0.0, "absorption_of_a_small_sphere_in_water_um2_per_um3": {"400 to 700 nm": 13, "700 to 1350 nm": 6.8}, "mean_interband_ε2_from_800_to_2500_nm": 8.4}, "structure": {"cell": {"a": 6.924, "b": 3.998, "c": 6.993, "beta": 109.24}, "sites": [["Sc", "2m", 0.2392, 0, 0.732], ["Sc", "2n", 0.249, 0.5, 0.2643], ["Sb", "1a", 0, 0, 0], ["Sb", "1e", 0.5, 0.5, 0], ["As", "1f", 0, 0.5, 0.5], ["Se", "1g", 0.5, 0, 0.5]], "relaxed_in": "r²SCAN", "starting_structure": "a calculated one from the Alexandria database"}, "ground_state": {"method": "r²SCAN", "program": "dft", "energy_above_hull_meV_per_atom": 27, "magnetic_order": "none"}, "notes_on_the_results": {"notes": ["The free electrons' plasma energy is 3.54 eV (3.6 along b, 3.6 at 4° from a and 3.4 nearly perpendicular to the ab plane). The mean ε₁ first rises through zero at 0.81 eV, but with an ε₂ of 9.7 that is too damped to count as a plasmon. The lowest zero that is sharp, or has little loss, is the plasmon at 16.62 eV.", "Up to 8 eV, the mean ε₂ of the transitions between bands has local peaks of 12 at 1.8 eV and 13 at 2.7 eV. It is already over 1 at 0.3 eV, the lowest energy that is looked at, so no onset is given. A clear window, in which it stays under 1 just above the plasmon, is looked for only where the plasmon lies under 5 eV.", "At 633 nm, depending on the polarisation, the reflectance runs from 35 to 41%, a contrast of 6 points.", "Between 0.5 and 5 eV, a small sphere of it in water absorbs with its most prominent peak at 0.74 eV, where its cross-section for each volume is 8.1 μm² per μm³ and ε is −0.68 + 7.9i for the polarisation that absorbs most. By 5 eV that cross-section has risen further, to 58. The sphere's plasmon needs ε₁ near −3.5 and a small ε₂.", "From 5.06 eV to 5.79 eV, ε₁ is negative for one polarisation and positive for another, and that is the widest of several such stretches. But to count as hyperbolic it has to be larger in size than ε₂ in both, and no such range is 0.05 eV wide. Within that stretch it comes nearest at 5.64 eV, where ε is −0.64 + 6.7i at 7° from c and 0.43 + 6.8i nearly perpendicular to the bc plane."]}, "run_times": {"this_property": ["r²SCAN single point with independent-particle optics (8 atoms, 336 k-points, 168-point k-mesh for the optics, 126 bands, k·p interpolation between the k-points): 1.8 min on 4 vCPUs (AMD EPYC)."]}}